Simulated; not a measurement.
{"material": "amorphous Mg₀.₈Al₀.₂O₁.₁ on Ge", "family": "amorphous insulators on silicon, germanium and other cubic channels", "design": {"channel": "Ge", "host": "Mg", "guest": "Al", "share": 0.2, "nitrogen": 0}, "what": "one cell of amorphous Mg₀.₈Al₀.₂O₁.₁", "formula": "Al12Mg48O66", "method": "Quenched from the melt with the learned potential PET-MAD, which also gave the vibrations, and relaxed with its cell in r²SCAN (our DFT code). The gap with vibrations is from one snapshot, so its difference from the gap at rest is noisy. A gap is at Γ. It passes over one filled level for every 20 anions, and up to as many empty ones that are spread over fewer than ten atoms. The optical permittivity is from r²SCAN in VASP.", "check_against_measurements": {"summary": "This method failed its check, against internal photoemission from one group on 12 channels and photoemission from seven groups on silicon. Between channels, a change in the insulator's conduction edge over the channel's valence edge was 0.68 eV off (root mean square), where 0.5 was allowed and predicting no change gives 0.70. A change of insulator was 0.69 eV off for electrons, against 0.64, and 0.87 for holes, against 0.92. Without silica, both were about twice as far off as predicting no change. Against internal photoemission, the conduction edges of insulators other than silica lay 0.5 eV too low on silicon, on average, and 0.5 eV too high on germanium. Barriers for holes were 0.7 eV too high on average, and Al₂O₃'s and HfO₂'s on silicon 0.9 to 2.3 eV too high. Nine of the alloy channels weren't compared, SiGe among them. The channel's gap, which the barrier for electrons subtracts, is unchecked, as are the density, the permittivity and the bonds.", "properties": {}}, "caveats": ["By our own rule, a cell is partly crystallised if its cations' strongest Bragg peak is over half a perfect crystal's. Glassy ones have 0.15 to 0.4 of it, and some lie between.", "The hybrid's gaps of these glasses can miss those of real films by about 2 eV either way. Silica's is 9.9 eV against a measured 8.9 (Afanas'ev and Stesmans, 2000)."], "quench_ps": 14.4, "partly_crystallised": false, "density_g_cm3": 2.982, "optical_permittivity_zz": 2.832, "gap_ev": {"r2scan": 3.765, "hse06": 4.742, "dielectric_dependent_pbe0": 6.468, "dielectric_dependent_pbe0_with_vibrations": 6.256}, "cations": {"Al": {"anions_around": 4.25, "median_bond_angstrom": 1.768}, "Mg": {"anions_around": 4.812, "median_bond_angstrom": 2.036}}, "largest_force_left_ev_angstrom": 0.05, "structure_from_learned_potential": {"lattice_angstrom": [[11.245, 0.0, 0.0], [0.0, 11.245, 0.0], [0.0, 0.0, 11.245]], "sites_fractional": [["Mg", 0.6273, 0.462, 0.9007], ["Mg", 0.8141, 0.7042, 0.5519], ["Mg", 0.2096, 0.6953, 0.8801], ["O", 0.7778, 0.8335, 0.6817], ["O", 0.3488, 0.4092, 0.4123], ["O", 0.3365, 0.0865, 0.6377], ["Al", 0.8521, 0.085, 0.2926], ["O", 0.9825, 0.7358, 0.6203], ["O", 0.6565, 0.0302, 0.9847], ["O", 0.1696, 0.3214, 0.979], ["Mg", 0.2362, 0.1862, 0.0623], ["Mg", 0.4005, 0.2929, 0.2889], ["O", 0.9403, 0.1871, 0.3695], ["O", 0.2818, 0.3182, 0.756], ["Mg", 0.7151, 0.9504, 0.5064], ["Mg", 0.5389, 0.0915, 0.7086], ["Mg", 0.0899, 0.4146, 0.1038], ["O", 0.1491, 0.5318, 0.4882], ["Mg", 0.7532, 0.6894, 0.8044], ["O", 0.8996, 0.5946, 0.847], ["Mg", 0.0031, 0.5742, 0.703], ["Mg", 0.8845, 0.4158, 0.8857], ["O", 0.5464, 0.7884, 0.7731], ["Mg", 0.0148, 0.0968, 0.5036], ["O", 0.3479, 0.6816, 0.9887], ["O", 0.4738, 0.7849, 0.2742], ["O", 0.6697, 0.3748, 0.5252], ["O", 0.4507, 0.4323, 0.9084], ["Mg", 0.7822, 0.9506, 0.0811], ["O", 0.4755, 0.8735, 0.0388], ["O", 0.7427, 0.7881, 0.4192], ["Mg", 0.1256, 0.6477, 0.3524], ["O", 0.6911, 0.833, 0.1733], ["Mg", 0.6557, 0.454, 0.3173], ["O", 0.2412, 0.8541, 0.786], ["Mg", 0.5006, 0.7327, 0.93], ["O", 0.9069, 0.2118, 0.914], ["O", 0.4573, 0.1774, 0.4169], ["O", 0.073, 0.791, 0.9464], ["O", 0.1933, 0.0862, 0.8954], ["O", 0.518, 0.2609, 0.7261], ["Al", 0.7569, 0.4679, 0.6247], ["Mg", 0.1461, 0.0071, 0.7402], ["O", 0.1772, 0.7803, 0.4428], ["Mg", 0.1058, 0.2092, 0.297], ["Mg", 0.6818, 0.9209, 0.8149], ["Mg", 0.0682, 0.9767, 0.188], ["Mg", 0.733, 0.6982, 0.0633], ["O", 0.6724, 0.3266, 0.0001], ["Al", 0.4991, 0.029, 0.9941], ["Al", 0.9429, 0.1395, 0.0484], ["Mg", 0.9947, 0.6356, 0.9903], ["O", 0.8249, 0.4059, 0.3084], ["O", 0.8959, 0.6879, 0.121], ["Mg", 0.2274, 0.2203, 0.6217], ["Mg", 0.0816, 0.2304, 0.8534], ["O", 0.9502, 0.6212, 0.3271], ["O", 0.8481, 0.2427, 0.6057], ["Al", 0.1941, 0.4033, 0.4149], ["O", 0.5374, 0.5575, 0.3925], ["O", 0.1042, 0.4, 0.2852], ["Mg", 0.5044, 0.3182, 0.063], ["Al", 0.9285, 0.8811, 0.6479], ["O", 0.8177, 0.1504, 0.1467], ["O", 0.642, 0.6282, 0.9363], ["O", 0.7094, 0.1021, 0.7599], ["Al", 0.5454, 0.8846, 0.1799], ["Al", 0.8657, 0.55, 0.2036], ["O", 0.1316, 0.2826, 0.4937], ["Mg", 0.331, 0.5122, 0.0259], ["Mg", 0.7946, 0.2625, 0.4414], ["O", 0.2329, 0.9238, 0.1348], ["O", 0.5034, 0.0321, 0.1992], ["O", 0.7089, 0.5865, 0.211], ["Mg", 0.7672, 0.323, 0.1492], ["Mg", 0.3288, 0.0314, 0.252], ["O", 0.5467, 0.9866, 0.5707], ["Mg", 0.3276, 0.7679, 0.1422], ["O", 0.0672, 0.1635, 0.6857], ["Mg", 0.9639, 0.4682, 0.4048], ["Al", 0.181, 0.9322, 0.4468], ["O", 0.9111, 0.4457, 0.0829], ["Mg", 0.1734, 0.4436, 0.8464], ["Mg", 0.5004, 0.4225, 0.5064], ["Mg", 0.3955, 0.5359, 0.2894], ["O", 0.9508, 0.9856, 0.0255], ["Mg", 0.5267, 0.6635, 0.6479], ["O", 0.1173, 0.034, 0.3535], ["Al", 0.4261, 0.3811, 0.7623], ["Al", 0.947, 0.8766, 0.9149], ["O", 0.3959, 0.4239, 0.1585], ["Mg", 0.6223, 0.6991, 0.3241], ["O", 0.2754, 0.1932, 0.2333], ["Mg", 0.7238, 0.1787, 0.9234], ["O", 0.9712, 0.955, 0.7815], ["O", 0.5933, 0.3054, 0.239], ["O", 0.7387, 0.4054, 0.7704], ["O", 0.18, 0.6001, 0.7357], ["Mg", 0.3551, 0.7687, 0.4082], ["Mg", 0.8553, 0.7817, 0.2789], ["O", 0.4593, 0.0125, 0.8373], ["Mg", 0.4051, 0.8792, 0.7184], ["O", 0.1504, 0.5496, 0.9914], ["O", 0.8803, 0.0001, 0.5589], ["O", 0.4169, 0.1684, 0.006], ["O", 0.696, 0.6097, 0.6393], ["Mg", 0.9969, 0.3249, 0.6246], ["O", 0.025, 0.3937, 0.7787], ["O", 0.9047, 0.4852, 0.5714], ["O", 0.2772, 0.6556, 0.2679], ["Al", 0.4215, 0.0559, 0.505], ["O", 0.7242, 0.0943, 0.3828], ["O", 0.3716, 0.7291, 0.5835], ["Mg", 0.5844, 0.1434, 0.3026], ["Mg", 0.2051, 0.9215, 0.9586], ["Mg", 0.1624, 0.7717, 0.6286], ["O", 0.903, 0.9451, 0.2501], ["O", 0.0679, 0.1553, 0.1335], ["Mg", 0.2872, 0.568, 0.6015], ["Mg", 0.6889, 0.2629, 0.6785], ["Mg", 0.8837, 0.1074, 0.7123], ["Mg", 0.3483, 0.1544, 0.8383], ["O", 0.7967, 0.8296, 0.9294], ["O", 0.1111, 0.947, 0.584], ["O", 0.4416, 0.4962, 0.6548], ["O", 0.3365, 0.9544, 0.4175]]}, "structure_after_r2scan": {"lattice_angstrom": [[11.157, 0.086, 0.02], [0.086, 11.509, -0.124], [0.02, -0.124, 11.046]], "sites_fractional": [["Mg", 0.6268, 0.4638, 0.9064], ["Mg", 0.814, 0.7108, 0.5517], ["Mg", 0.2149, 0.6959, 0.8785], ["O", 0.782, 0.8385, 0.6794], ["O", 0.3496, 0.4083, 0.4175], ["O", 0.3301, 0.0846, 0.6428], ["Al", 0.8495, 0.0855, 0.2929], ["O", 0.9861, 0.7354, 0.6172], ["O", 0.6597, 0.0288, 0.9866], ["O", 0.1672, 0.3193, 0.9807], ["Mg", 0.2343, 0.1864, 0.062], ["Mg", 0.3997, 0.2915, 0.2908], ["O", 0.9363, 0.19, 0.3667], ["O", 0.2833, 0.3192, 0.754], ["Mg", 0.7171, 0.9497, 0.5089], ["Mg", 0.5452, 0.0962, 0.7069], ["Mg", 0.0891, 0.4178, 0.1028], ["O", 0.1505, 0.5357, 0.4874], ["Mg", 0.7526, 0.6943, 0.8017], ["O", 0.9025, 0.6006, 0.8434], ["Mg", 0.0071, 0.577, 0.6965], ["Mg", 0.8854, 0.4315, 0.8848], ["O", 0.5486, 0.7862, 0.769], ["Mg", 0.007, 0.1034, 0.5051], ["O", 0.3513, 0.68, 0.9892], ["O", 0.4698, 0.7853, 0.2699], ["O", 0.6717, 0.3779, 0.5267], ["O", 0.4508, 0.4306, 0.9117], ["Mg", 0.7829, 0.9465, 0.0826], ["O", 0.4765, 0.8753, 0.0322], ["O", 0.7386, 0.7885, 0.4185], ["Mg", 0.1214, 0.6455, 0.3511], ["O", 0.6898, 0.832, 0.1727], ["Mg", 0.6527, 0.4562, 0.3136], ["O", 0.2477, 0.8541, 0.7866], ["Mg", 0.5015, 0.7333, 0.9272], ["O", 0.9081, 0.1961, 0.9092], ["O", 0.4473, 0.1674, 0.4171], ["O", 0.0764, 0.7893, 0.9458], ["O", 0.1966, 0.0862, 0.897], ["O", 0.5202, 0.2626, 0.7203], ["Al", 0.7574, 0.4723, 0.6256], ["Mg", 0.1531, 0.0095, 0.7375], ["O", 0.1698, 0.7848, 0.4287], ["Mg", 0.1038, 0.2114, 0.2979], ["Mg", 0.682, 0.9236, 0.8152], ["Mg", 0.0678, 0.9776, 0.1905], ["Mg", 0.7335, 0.6993, 0.0611], ["O", 0.6719, 0.3256, 0.0018], ["Al", 0.5008, 0.0297, 0.9981], ["Al", 0.945, 0.1302, 0.0455], ["Mg", 0.9992, 0.64, 0.9892], ["O", 0.8224, 0.4085, 0.3045], ["O", 0.8956, 0.6862, 0.1223], ["Mg", 0.2285, 0.2218, 0.6183], ["Mg", 0.0799, 0.2312, 0.8538], ["O", 0.9455, 0.6172, 0.3293], ["O", 0.8509, 0.2373, 0.6055], ["Al", 0.1929, 0.4056, 0.4156], ["O", 0.5358, 0.5604, 0.3971], ["O", 0.1023, 0.4003, 0.2844], ["Mg", 0.5011, 0.3179, 0.0603], ["Al", 0.9379, 0.8836, 0.6431], ["O", 0.8177, 0.1491, 0.1446], ["O", 0.6427, 0.6285, 0.9334], ["O", 0.7114, 0.1058, 0.7611], ["Al", 0.5424, 0.8832, 0.1774], ["Al", 0.8621, 0.5511, 0.2016], ["O", 0.1301, 0.29, 0.494], ["Mg", 0.3325, 0.5172, 0.0322], ["Mg", 0.79, 0.2637, 0.4415], ["O", 0.2331, 0.9226, 0.1385], ["O", 0.5017, 0.0296, 0.1966], ["O", 0.704, 0.5869, 0.2079], ["Mg", 0.7722, 0.3206, 0.1491], ["Mg", 0.326, 0.0356, 0.2577], ["O", 0.5441, 0.9836, 0.5726], ["Mg", 0.3243, 0.767, 0.1436], ["O", 0.0707, 0.1617, 0.6825], ["Mg", 0.9611, 0.466, 0.4023], ["Al", 0.1753, 0.932, 0.4459], ["O", 0.9091, 0.4481, 0.0779], ["Mg", 0.1743, 0.4414, 0.8487], ["Mg", 0.5032, 0.4254, 0.5089], ["Mg", 0.3931, 0.5324, 0.2946], ["O", 0.9535, 0.9791, 0.0281], ["Mg", 0.525, 0.6621, 0.6425], ["O", 0.1167, 0.0403, 0.3596], ["Al", 0.4272, 0.3804, 0.7625], ["Al", 0.9492, 0.8736, 0.9123], ["O", 0.3958, 0.4226, 0.1613], ["Mg", 0.6184, 0.6993, 0.3234], ["O", 0.2738, 0.1947, 0.2347], ["Mg", 0.7245, 0.1749, 0.9302], ["O", 0.9752, 0.9547, 0.783], ["O", 0.5903, 0.3027, 0.2486], ["O", 0.74, 0.4125, 0.7723], ["O", 0.1819, 0.596, 0.7381], ["Mg", 0.3483, 0.7672, 0.4035], ["Mg", 0.8531, 0.7843, 0.2784], ["O", 0.4679, 0.0155, 0.8353], ["Mg", 0.4119, 0.8849, 0.7212], ["O", 0.1525, 0.5486, 0.9951], ["O", 0.8819, 0.9998, 0.5576], ["O", 0.419, 0.1686, 0.0071], ["O", 0.6988, 0.613, 0.636], ["Mg", 0.9947, 0.3245, 0.6261], ["O", 0.0249, 0.3907, 0.7829], ["O", 0.9073, 0.4788, 0.5728], ["O", 0.2766, 0.6502, 0.2639], ["Al", 0.4169, 0.0505, 0.5077], ["O", 0.7213, 0.0947, 0.3852], ["O", 0.3638, 0.722, 0.5779], ["Mg", 0.5806, 0.1411, 0.3038], ["Mg", 0.2055, 0.923, 0.9584], ["Mg", 0.1695, 0.7704, 0.6243], ["O", 0.9005, 0.9458, 0.2531], ["O", 0.0685, 0.1485, 0.1336], ["Mg", 0.2888, 0.5644, 0.6014], ["Mg", 0.695, 0.2674, 0.6839], ["Mg", 0.8869, 0.1068, 0.7192], ["Mg", 0.35, 0.1529, 0.8364], ["O", 0.7979, 0.8286, 0.929], ["O", 0.1077, 0.9376, 0.5875], ["O", 0.4436, 0.497, 0.6599], ["O", 0.3328, 0.9499, 0.4204]]}, "run_times": ["r²SCAN and HSE06 on the channel's crystal in our DFT code (8 atoms): 44 s on 16 vCPUs (Intel Xeon).", "melt, quench and vibrations of the glass with PET-MAD, 6 runs (126 atoms): 2,616 to 4,400 s each on 4 vCPUs (AMD EPYC).", "r²SCAN relaxation of the glass in our DFT code, 6 runs (126 atoms): 61 to 354 s each on 16 vCPUs (AMD EPYC, Intel Xeon).", "levels of the glass in our DFT code, once with HSE06 and twice with dielectric-dependent PBE0, 6 runs (126 atoms): 252 to 393 s each on 16 vCPUs (AMD EPYC, Intel Xeon).", "melt and quench of the insulator on the channel with PET-MAD, 10 runs (272 atoms): 838 to 3,652 s each on 16 vCPUs (AMD EPYC, Intel Xeon).", "r²SCAN relaxation of the stack in our DFT code, 10 runs (272 atoms): 237 to 518 s each on 16 vCPUs (AMD EPYC, Intel Xeon)."]}